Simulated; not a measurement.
{"formula": "Gd2V2O7", "space_group": "P-1", "property": "phonon spectrum", "method": {"name": "harmonic phonons by finite displacements in r²SCAN+U", "program": "Our DFT code for the forces and phonopy 4.13 for the interpolation, with our own scripts for the force constants and sums", "known_error": "In our tests of r²SCAN, 11 of 136 crystals with a measured structure had an imaginary mode, and in 7 crystals whose lowest mode was at 20i to 73i cm⁻¹, VASP's lay within 9 cm⁻¹ of it."}, "notes": ["The force constants are from frozen waves at 8 distinct wavevectors, on a superlattice that is at least 13 Å across.", "Its magnetic state has less symmetry than its space group, as has any distortion that comes with it, which can split modes, and where it makes two kinds of one named point, the softer is listed.", "The LO–TO splitting is from Born charges and ε∞ found by perturbation theory in our DFT code with PBEsol+U, on the crystal as relaxed in PBEsol+U, with a U of 2.4 eV on V, so the longitudinal modes and the highest frequency are less sure than the rest.", "The optical frequencies at Γ are without the shift of the longitudinal modes.", "The zone's boundary is listed only where a wave doubles the cell.", "The forces are those of its calculated ferrimagnetic order at 0 K.", "The dispersion's lines are in the reciprocal axes of the conventional cell, and run from Γ up to the wave that doubles the primitive cell. A point with * is interpolated, which is least sure for the lowest branches, and can make a real mode imaginary. At ζ = 0 the longitudinal modes have their shift for that direction.", "A negative frequency is an imaginary one.", "Wavevectors q are in the reciprocal axes of the conventional cell.", "The remaining notes are on the crystal's structure and ground state.", "In our tests on oxides, the gap in r²SCAN with a U missed measured ones by 0.5 eV on average, and was about as often too wide as too narrow.", "r²SCAN+U can choose the wrong magnetic order, or give one to a crystal that really has none."], "caution": "Some of these results are doubtful; see the notes after them.", "structure": {"cell": {"a": 6.733, "b": 6.869, "c": 6.933, "alpha": 87.02, "beta": 63.43, "gamma": 85.34}, "sites": [["Gd", "2i", 0.2224, 0.4093, 0.2227], ["Gd", "2i", 0.2437, 0.8452, 0.828], ["V", "2i", 0.2242, 0.9274, 0.3469], ["V", "2i", 0.3111, 0.3368, 0.7076], ["O", "2i", 0.0195, 0.8854, 0.6382], ["O", "2i", 0.1408, 0.1819, 0.9313], ["O", "2i", 0.1528, 0.4633, 0.5912], ["O", "2i", 0.2327, 0.7594, 0.1743], ["O", "2i", 0.3791, 0.5154, 0.8524], ["O", "2i", 0.403, 0.1312, 0.236], ["O", "2i", 0.4451, 0.8099, 0.445]], "relaxed_in": "r²SCAN+U (U = 1 eV on V)", "starting_structure": "a calculated one from the Alexandria database"}, "values": {"has_imaginary_modes": true, "most_imaginary_frequency_cm-1": -38, "most_imaginary_at": "q = (1/2, 0, 0)", "highest_frequency_cm-1": 916, "optical_frequencies_at_gamma_cm-1": [-21, 49, 74, 101, 102, 105, 113, 116, 143, 151, 153, 159, 162, 164, 179, 191, 193, 205, 207, 211, 217, 224, 232, 233, 240, 242, 263, 266, 280, 281, 291, 300, 307, 315, 327, 333, 347, 364, 373, 374, 385, 388, 409, 446, 453, 483, 484, 528, 534, 603, 606, 623, 638, 674, 675, 682, 702, 752, 758, 775, 778, 862, 879], "highest_longitudinal_frequency_at_gamma_cm-1": 914, "frequencies_at_zone_boundary_cm-1": {"q = (1/2, 0, 0)": [-38, 49, 63, 73, 73, 79, 97, 105, 110, 113, 114, 144, 145, 151, 157, 162, 164, 182, 196, 200, 201, 202, 210, 215, 217, 223, 242, 244, 248, 263, 267, 287, 293, 302, 309, 312, 323, 329, 340, 342, 347, 361, 366, 394, 395, 414, 441, 449, 503, 505, 519, 535, 609, 623, 626, 656, 668, 684, 687, 738, 752, 772, 775, 820, 864, 875], "q = (0, 1/2, 0)": [25, 31, 62, 68, 71, 93, 103, 105, 117, 118, 121, 135, 140, 147, 154, 166, 182, 185, 188, 191, 203, 206, 206, 220, 222, 233, 237, 246, 247, 274, 275, 277, 286, 295, 299, 312, 323, 327, 332, 337, 358, 370, 380, 387, 403, 408, 431, 446, 494, 494, 533, 538, 597, 616, 646, 656, 663, 666, 714, 740, 751, 759, 780, 786, 885, 898], "q = (1/2, 1/2, 0)": [34, 53, 73, 76, 85, 92, 96, 100, 101, 117, 125, 135, 145, 146, 153, 159, 169, 182, 189, 200, 200, 205, 210, 216, 223, 230, 236, 241, 257, 278, 280, 286, 289, 302, 303, 313, 315, 329, 334, 345, 348, 371, 375, 390, 398, 399, 441, 453, 489, 507, 509, 533, 606, 619, 639, 653, 666, 673, 700, 707, 771, 772, 792, 803, 864, 892], "q = (0, 0, 1/2)": [41, 43, 62, 73, 82, 85, 107, 112, 117, 123, 128, 130, 138, 157, 159, 167, 172, 175, 180, 200, 202, 210, 212, 219, 221, 228, 229, 242, 258, 261, 264, 280, 285, 298, 316, 316, 324, 326, 340, 359, 365, 368, 375, 389, 390, 405, 444, 447, 480, 488, 525, 538, 606, 607, 639, 656, 679, 686, 720, 729, 741, 754, 768, 781, 884, 894], "q = (1/2, 0, 1/2)": [46, 53, 72, 75, 78, 89, 98, 103, 112, 120, 127, 134, 137, 149, 149, 164, 172, 184, 188, 196, 203, 207, 215, 221, 225, 232, 233, 252, 257, 259, 270, 275, 289, 294, 303, 317, 326, 330, 330, 340, 358, 363, 371, 393, 397, 404, 440, 445, 506, 512, 530, 540, 609, 614, 627, 645, 673, 676, 692, 712, 747, 769, 773, 816, 881, 885], "q = (1/2, 1/2, 1/2)": [55, 72, 72, 80, 90, 91, 98, 106, 115, 116, 125, 136, 146, 148, 152, 158, 166, 174, 190, 196, 200, 208, 211, 217, 227, 237, 242, 248, 256, 264, 271, 288, 295, 298, 304, 307, 324, 326, 333, 343, 359, 373, 377, 381, 392, 403, 442, 466, 496, 508, 514, 535, 603, 609, 640, 643, 663, 676, 679, 728, 736, 771, 773, 810, 889, 899], "q = (0, 1/2, 1/2)": [56, 72, 76, 84, 85, 88, 101, 110, 115, 124, 132, 135, 141, 154, 164, 165, 169, 176, 188, 198, 199, 206, 212, 218, 227, 239, 240, 245, 251, 259, 261, 278, 287, 300, 308, 313, 326, 330, 341, 351, 365, 368, 372, 376, 391, 399, 440, 446, 481, 498, 529, 538, 608, 620, 631, 638, 665, 683, 720, 732, 747, 765, 767, 788, 869, 916]}, "dispersion_cm-1": {"(ζ, 0, 0)": {"ζ = 0": [-21, 0, 0, 0, 49, 74, 102, 103, 105, 113, 117, 143, 153, 158, 162, 163, 168, 179, 191, 193, 206, 210, 211, 217, 224, 233, 237, 240, 243, 263, 279, 280, 283, 291, 300, 307, 316, 332, 335, 347, 365, 374, 376, 385, 392, 409, 451, 453, 483, 521, 534, 541, 603, 610, 638, 656, 674, 678, 698, 702, 758, 763, 778, 814, 862, 879], "ζ = 1/4*": [-31, 35, 42, 51, 77, 81, 95, 100, 108, 114, 120, 136, 143, 151, 158, 160, 173, 180, 194, 199, 205, 209, 211, 215, 221, 228, 235, 244, 253, 260, 272, 277, 292, 297, 299, 309, 321, 333, 336, 344, 361, 367, 371, 385, 400, 412, 444, 451, 494, 513, 530, 534, 605, 616, 629, 661, 670, 677, 693, 720, 756, 770, 776, 817, 864, 877], "ζ = 1/2": [-38, 49, 63, 73, 73, 79, 97, 105, 110, 113, 114, 144, 145, 151, 157, 162, 164, 182, 196, 200, 201, 202, 210, 215, 217, 223, 242, 244, 248, 263, 267, 287, 293, 302, 309, 312, 323, 329, 340, 342, 347, 361, 366, 394, 395, 414, 441, 449, 503, 505, 519, 535, 609, 623, 626, 656, 668, 684, 687, 738, 752, 772, 775, 820, 864, 875]}, "(0, ζ, 0)": {"ζ = 0": [-19, 0, 0, 0, 49, 74, 101, 102, 105, 113, 121, 143, 151, 153, 160, 162, 176, 179, 193, 200, 207, 211, 213, 217, 224, 233, 239, 240, 251, 263, 274, 280, 282, 291, 301, 307, 319, 328, 333, 347, 364, 374, 385, 387, 389, 409, 446, 453, 483, 495, 532, 534, 603, 607, 638, 655, 674, 682, 701, 740, 757, 759, 778, 778, 879, 894], "ζ = 1/4*": [9, 19, 37, 56, 70, 82, 96, 103, 107, 119, 121, 140, 146, 149, 155, 162, 177, 186, 187, 202, 203, 208, 212, 216, 224, 233, 236, 245, 251, 270, 275, 278, 282, 292, 302, 310, 319, 327, 333, 340, 368, 371, 381, 386, 395, 409, 439, 450, 489, 496, 532, 536, 599, 612, 643, 653, 671, 673, 709, 740, 753, 759, 779, 782, 882, 896], "ζ = 1/2": [25, 31, 62, 68, 71, 93, 103, 105, 117, 118, 121, 135, 140, 147, 154, 166, 182, 185, 188, 191, 203, 206, 206, 220, 222, 233, 237, 246, 247, 274, 275, 277, 286, 295, 299, 312, 323, 327, 332, 337, 358, 370, 380, 387, 403, 408, 431, 446, 494, 494, 533, 538, 597, 616, 646, 656, 663, 666, 714, 740, 751, 759, 780, 786, 885, 898]}, "(0, 0, ζ)": {"ζ = 0": [0, 0, 0, 16, 49, 74, 102, 102, 105, 113, 118, 143, 152, 153, 162, 163, 172, 179, 192, 193, 205, 211, 216, 223, 224, 233, 234, 240, 247, 263, 275, 280, 291, 295, 300, 307, 317, 332, 344, 347, 366, 374, 379, 385, 398, 409, 447, 453, 483, 484, 530, 534, 603, 621, 638, 661, 674, 678, 701, 718, 753, 759, 778, 780, 879, 887], "ζ = 1/4*": [25, 33, 41, 61, 74, 82, 96, 102, 111, 120, 122, 137, 141, 152, 161, 164, 176, 177, 180, 200, 209, 211, 216, 220, 221, 229, 233, 244, 253, 261, 268, 277, 288, 295, 300, 322, 323, 328, 339, 350, 369, 371, 374, 386, 399, 405, 445, 451, 482, 485, 527, 536, 601, 617, 639, 659, 675, 683, 709, 723, 745, 761, 773, 779, 881, 891], "ζ = 1/2": [41, 43, 62, 73, 82, 85, 107, 112, 117, 123, 128, 130, 138, 157, 159, 167, 172, 175, 180, 200, 202, 210, 212, 219, 221, 228, 229, 242, 258, 261, 264, 280, 285, 298, 316, 316, 324, 326, 340, 359, 365, 368, 375, 389, 390, 405, 444, 447, 480, 488, 525, 538, 606, 607, 639, 656, 679, 686, 720, 729, 741, 754, 768, 781, 884, 894]}}, "density_of_states": {"bin_width_cm-1": 50, "percent_of_modes": [2, 8, 10, 10, 12, 9, 9, 8, 4, 3, 4, 0, 5, 5, 3, 5, 1, 3, 0], "percent_imaginary": 0.2}, "mean_frequency_cm-1": null, "zero_point_energy_meV_per_atom": null, "vibrational_entropy_J_per_K_mol_atoms": null, "isochoric_heat_capacity_J_per_K_mol_atoms": null}, "ground_state": {"method": "r²SCAN+U", "program": "our DFT code", "energy_above_hull_meV_per_atom": 80, "magnetic_order": "ferrimagnetic", "kind_of_order_is_decided_in_this_method": false}, "notes_on_the_results": {"notes": ["There are imaginary modes at 2 of the 8 wavevectors that were calculated. The lowest calculated mode is 38i cm⁻¹ at q = (1/2, 0, 0). It has 69% of its kinetic energy on Gd and 23% on O. O moves furthest. So the crystal would distort at 0 K, unless zero-point motion prevents it. Heat can make such a structure stable, which harmonic phonons can't show.", "The sums over the modes don't count as values, since they need every mode to be real. With every imaginary mode, which is 0.2% of all, taken as a real one of the same size, the sums over the zone give a mean frequency of 351 cm⁻¹, a zero-point energy of 65.3 meV per atom, and at 298 K an entropy of 21.5 and a heat capacity of 19.2 J/(K·mol of atoms). The lowest gap in the spectrum runs from 414 to 431 cm⁻¹.", "The remaining notes are on the crystal's structure and ground state.", "Another structure of this formula, one from the Materials Project in space group Fd-3m, lies 18 meV per atom below the crystal.", "The magnetic order is undecided, since the lowest states are too close to rank with confidence.", "The gap depends on the order: in r²SCAN+U and on the same k-points, another state, with opposed spins and no net moment, has a gap that is 0.12 eV wider."]}, "run_times": {"this_property": ["Our DFT code, r²SCAN+U single point, 595 runs (spin-polarised): from 52 s (22 atoms, 144 k-points) to 5.8 min (44 atoms, 72 k-points) on 16 vCPUs, summing to 26 h.", "Our DFT code, PBEsol+U single point, 5 runs (22 atoms, spin-polarised): from 31 s to 49 s (both of those: 36 k-points) on 4 vCPUs, summing to 3.2 min.", "Our DFT code, PBEsol+U single point, 2 runs (22 atoms, spin-polarised): 10 s (3×3×3 k-mesh, light settings) and 50 s (180 k-points) on 16 vCPUs.", "Our DFT code, PBEsol+U search for the lowest filling of the orbitals, 3 runs (22 atoms, 12 k-points, spin-polarised, light settings): 1.7 to 6.0 min each on 4 vCPUs, summing to 11 min.", "Our DFT code, PBEsol+U relaxation (22 atoms, 36 k-points, spin-polarised, 11 steps): 8 s on one H100 GPU.", "Our DFT code, PBEsol+U relaxation (22 atoms, 36 k-points, spin-polarised, 5 steps): 17 s on 16 vCPUs (AMD EPYC).", "Our DFT code, PBEsol+U single point with band energies, 2 runs (22 atoms, 180 k-points, spin-polarised): 5 s (bands at 22 k-points) and 6 s (bands at 124 k-points) on one H100 GPU.", "Our DFT code, PBEsol+U DFPT permittivity and Born charges with their ground state (22 atoms, 120 k-points, further k-points of its own for the field's response, spin-polarised): 5.3 min on 16 vCPUs (Intel Xeon).", "phonopy, phonon spectrum and thermal properties from given force constants (22 atoms): 12 s on 4 vCPUs (AMD EPYC).", "phonopy, phonon density of states from given force constants (22 atoms): 5 s on 4 vCPUs (AMD EPYC).", "phonopy, phonon dispersion from given force constants (22 atoms): 2 s on 4 vCPUs (AMD EPYC).", "Together these used 418 vCPU-hours and 20 s of an H100."]}}